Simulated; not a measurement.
{"material": "amorphous As₂₄Sb₂₁Ge₉Se₄₆", "family": "infrared chalcogenide glasses", "design": {"base": "Se", "second": "As", "second_percent": 24, "third": "Ge", "third_percent": 9, "fourth": "Sb", "fourth_percent": 21}, "nominal_atomic_percent": {"As": 24.0, "Ge": 9.0, "Sb": 21.0, "Se": 46.0}, "method": "One cell of this glass, which learned potentials quenched from the melt and DFT then relaxed. One cell's values scatter about the glass's. The melts were cooled under a load, which was chosen to bring six trial glasses near their measured densities. So fast a quench leaves more disorder than a real glass has, and the composition may really crystallise or unmix. VASP then calculated the cells in r²SCAN+rVV10 at one k-point, without spin. A cell counts as relaxed if no force is over 0.15 eV/Å. A learned potential proposes how the ions follow a strain or a field, and directions in which it slides are pinned. That can leave one cell's modulus a fifth too high. The moduli are Voigt's averages, an upper bound. Neighbours are counted within 0.4 Å of the sum of their covalent radii but not across four-membered rings, and their means are over the atoms. The mean bond length averages each kind of bond's median. The formation energy is from the elements' crystals and molecules, whose runs had their own cutoff and k-meshes, with no correction. The electrons' responses are plain r²SCAN's. The spectrum is of independent electrons on a finer mesh, with the empty bands raised by HSE06's shift. Tauc's line is fitted where α is 100,000 to 400,000 per cm. The index is at 1550 nm, from that spectrum alone. The index leaves out the defects' absorption, below the Tauc gap or under 0.25 eV in r²SCAN. A nearly gapless cell's index can be a fifth from the others'.", "check_against_measurements": {"summary": "Against measurements on chalcogenide films and glasses, this method's mean error, and its root-mean-square error in a change, were: density 3% low and 4% (32 cases, and 1 with no value); Young's modulus 14% low and 20% (32 cases); index 7% high and 11% (18 cases); dielectric constant κ 4% high and 24% (8 cases, and 2 with no value); Tauc gap 22% low and 29% (27 cases). Over amorphous materials of all sorts, they were 1% high and 2% for 50 bond lengths, and 1% high and 13% for 53 coordination numbers. Between like materials the Tauc gap did no better than predicting no change. There were too few cases to judge dielectric constant κ. No formation energy or thermal conductivity was compared.", "properties": {"density": {"bar": "met", "least_change_taken_as_resolved": "10%"}, "Young's modulus": {"bar": "missed, with an error in a change of 20%, against a bar of 13% and 44% for predicting no change", "least_change_taken_as_resolved": "22%"}, "refractive index": {"bar": "missed, with an error in a change of 11%, against a bar of 3.5% and 22% for predicting no change", "least_change_taken_as_resolved": "13%"}, "mean bond length": {"bar": "missed, with an error in a change of 2.7% among films, against a bar of 2% and 22% for predicting no change", "least_change_taken_as_resolved": "4%"}, "mean coordination number": {"bar": "missed, with an error in a change of 13% (15% among films), against a bar of 10% and 69% for predicting no change", "least_change_taken_as_resolved": "17%"}}, "failed": {"Tauc gap, between like materials": "an error in a change of 29%, against a bar of 9% and 24% for predicting no change"}}, "atoms_in_the_cell": {"As": 25, "Ge": 9, "Sb": 21, "Se": 47}, "density_g_per_cm3": 4.876, "youngs_modulus_gpa": 20.857, "mean_coordination": 2.686, "mean_bond_length_angstrom": 2.531, "formation_energy_ev_per_atom": -0.098, "static_dielectric_constant": 15.751, "refractive_index": 3.213, "tauc_gap_ev": 1.194, "bulk_modulus_gpa": 17.399, "shear_modulus_gpa": 8.021, "electronic_dielectric_constant": 9.48, "hse06_gap_between_levels_at_gamma_ev": 1.296, "failures": [], "structure_from_the_learned_potential": {"cubic_cell_side_angstrom": 14.413, "positions_angstrom": {"As": [[6.609, 10.96, 13.636], [8.93, 12.782, 0.198], [12.51, 4.101, 12.763], [4.175, 6.631, 4.162], [2.992, 4.725, 5.179], [5.24, 2.162, 11.183], [4.151, 5.739, 12.296], [11.524, 8.208, 5.815], [1.091, 6.205, 5.464], [4.225, 1.475, 8.947], [5.865, 4.498, 10.981], [11.395, 6.098, 13.693], [0.058, 8.892, 6.973], [2.131, 7.599, 7.18], [9.381, 5.94, 12.258], [14.343, 3.89, 14.401], [6.467, 0.352, 2.155], [3.964, 8.546, 5.808], [10.187, 14.389, 1.669], [5.449, 2.038, 3.701], [13.893, 14.141, 8.836], [8.519, 0.326, 3.492], [13.481, 9.408, 4.763], [12.691, 7.485, 7.918], [11.542, 0.379, 8.986]], "Ge": [[8.168, 7.445, 0.895], [4.596, 4.817, 8.931], [2.842, 12.07, 5.366], [4.78, 9.388, 12.904], [1.332, 0.595, 12.408], [0.075, 0.2, 6.474], [13.004, 11.896, 8.469], [9.548, 3.265, 9.285], [4.371, 12.63, 11.457]], "Sb": [[13.553, 5.094, 6.931], [7.511, 0.745, 11.276], [13.389, 0.087, 0.294], [2.123, 4.169, 2.673], [5.762, 10.647, 1.74], [0.258, 7.16, 12.046], [11.456, 5.655, 4.987], [12.871, 11.634, 14.38], [10.116, 10.724, 1.451], [10.678, 14.196, 6.499], [0.571, 7.768, 3.256], [7.283, 8.18, 4.266], [6.969, 3.83, 2.395], [6.822, 10.2, 8.37], [1.991, 11.149, 14.392], [5.584, 13.601, 6.77], [7.804, 6.79, 9.037], [9.759, 12.123, 10.289], [4.21, 2.143, 13.807], [1.724, 2.396, 9.143], [12.651, 3.794, 2.066]], "Se": [[8.281, 1.3, 8.845], [12.706, 6.359, 2.754], [2.069, 2.822, 12.203], [3.01, 8.68, 14.339], [0.222, 11.072, 12.509], [5.967, 7.964, 1.744], [0.674, 12.883, 4.904], [5.906, 7.399, 12.292], [2.759, 9.916, 4.203], [3.815, 10.375, 10.953], [8.757, 9.073, 13.763], [11.524, 11.726, 6.624], [12.585, 1.001, 5.279], [3.666, 12.025, 7.605], [3.416, 1.9, 2.425], [8.86, 2.715, 3.819], [4.679, 13.142, 4.335], [9.338, 3.549, 11.645], [12.319, 8.027, 12.648], [8.974, 4.905, 7.659], [8.325, 9.957, 10.526], [0.053, 2.993, 3.7], [11.41, 12.687, 2.837], [7.122, 1.912, 0.444], [6.337, 5.777, 4.846], [13.729, 5.0, 10.957], [11.798, 2.756, 8.715], [9.407, 7.396, 2.968], [8.106, 5.311, 14.224], [6.239, 13.158, 10.052], [1.864, 1.74, 6.517], [10.367, 13.188, 12.688], [2.235, 4.927, 9.031], [7.708, 12.026, 6.773], [5.248, 3.082, 7.491], [12.021, 10.871, 10.363], [0.154, 10.7, 1.775], [0.666, 10.701, 8.31], [1.605, 14.282, 0.238], [7.936, 11.173, 3.011], [0.857, 6.115, 14.343], [8.442, 8.47, 7.131], [2.392, 13.73, 10.664], [13.409, 0.518, 12.124], [5.013, 13.034, 13.661], [4.487, 4.65, 0.015], [5.283, 6.952, 8.242]]}}, "structure_relaxed_by_dft": {"cubic_cell_side_angstrom": 14.415, "positions_angstrom": {"As": [[6.875, 10.853, 13.571], [9.029, 13.161, 0.59], [12.445, 3.979, 12.7], [4.109, 6.662, 4.168], [2.78, 4.831, 5.165], [5.645, 2.198, 11.052], [4.247, 5.79, 12.206], [11.393, 8.254, 5.563], [0.929, 6.442, 5.321], [4.339, 1.527, 8.996], [5.935, 4.578, 10.813], [11.451, 6.159, 13.468], [0.113, 9.407, 6.801], [1.952, 7.744, 7.128], [9.319, 5.886, 12.233], [14.294, 3.94, 14.329], [6.425, 0.46, 2.247], [3.874, 8.589, 5.794], [10.106, 0.118, 2.363], [5.312, 2.183, 3.69], [13.914, 14.214, 8.945], [8.215, 0.364, 3.968], [12.794, 9.438, 3.971], [12.761, 7.864, 7.655], [11.529, 0.365, 9.09]], "Ge": [[8.251, 7.435, 0.97], [4.604, 4.887, 8.806], [2.782, 12.033, 5.263], [4.954, 9.361, 12.885], [1.385, 0.494, 12.508], [0.096, 0.166, 6.54], [13.108, 11.913, 8.852], [9.486, 3.215, 9.299], [4.444, 12.588, 11.418]], "Sb": [[13.54, 5.353, 6.897], [7.897, 0.008, 11.021], [13.083, 14.165, 0.148], [1.982, 4.2, 2.647], [5.88, 10.561, 1.641], [0.252, 6.955, 11.754], [11.403, 5.628, 4.936], [13.017, 11.264, 14.152], [10.191, 10.92, 1.665], [10.759, 13.952, 6.639], [0.287, 8.058, 3.033], [7.205, 8.161, 4.436], [7.074, 3.846, 2.498], [6.762, 10.251, 8.215], [2.258, 11.202, 14.307], [5.537, 13.604, 6.57], [7.771, 6.86, 9.041], [9.556, 11.905, 11.502], [4.371, 2.148, 13.478], [1.8, 2.386, 9.118], [12.544, 3.603, 1.964]], "Se": [[8.321, 1.194, 8.717], [12.56, 6.141, 2.656], [2.13, 2.739, 12.216], [3.21, 8.67, 14.343], [0.492, 10.948, 12.431], [6.013, 7.901, 1.725], [0.569, 12.791, 4.991], [6.06, 7.385, 12.244], [2.73, 9.896, 4.084], [3.799, 10.339, 11.032], [8.94, 9.028, 13.834], [11.736, 11.54, 6.944], [12.559, 0.897, 5.373], [3.622, 12.024, 7.485], [3.359, 2.024, 2.302], [8.633, 2.738, 4.303], [4.563, 13.133, 4.156], [9.23, 3.488, 11.66], [12.266, 7.854, 11.993], [8.893, 4.867, 7.703], [8.294, 9.849, 10.245], [14.401, 2.856, 3.59], [11.343, 12.661, 3.29], [7.419, 1.962, 0.644], [6.211, 5.757, 4.951], [13.75, 4.691, 10.851], [11.726, 2.714, 8.643], [9.327, 7.41, 3.12], [8.32, 5.258, 14.383], [6.116, 12.957, 9.739], [1.902, 1.694, 6.503], [10.478, 14.119, 13.348], [2.236, 4.937, 8.937], [7.672, 12.06, 6.605], [5.242, 3.104, 7.408], [11.96, 11.206, 10.85], [0.367, 10.905, 1.692], [0.597, 10.483, 8.925], [1.536, 14.219, 0.304], [7.941, 11.138, 3.09], [0.609, 6.239, 14.25], [8.467, 8.446, 7.026], [2.487, 13.741, 10.686], [13.487, 0.446, 12.078], [5.385, 13.065, 13.491], [4.571, 4.611, 14.279], [5.233, 7.085, 8.216]]}}, "run_times": ["melt and quench on a learned NEP in LAMMPS, and an anneal on PET-MAD-S 1.6, 6 runs (98 to 102 atoms): 1,032 to 1,135 s each on 4 vCPUs (AMD EPYC).", "r²SCAN+rVV10 relaxation in VASP, 6 runs (98 to 102 atoms): 494 to 1,409 s each on 16 vCPUs (AMD EPYC, Intel Xeon).", "r²SCAN response to a field in VASP, 4 runs (98 to 102 atoms): 1,172 to 2,869 s each on 16 vCPUs (AMD EPYC, Intel Xeon).", "r²SCAN+rVV10 force constants in VASP, 4 runs (98 to 102 atoms): 433 to 786 s each on 16 vCPUs (AMD EPYC).", "r²SCAN+rVV10 elastic constants in VASP, 6 runs (98 to 102 atoms): 1,049 to 1,872 s each on 16 vCPUs (AMD EPYC).", "HSE06 levels in VASP, 4 runs (98 to 102 atoms): 179 to 285 s each on 16 vCPUs (AMD EPYC, Intel Xeon).", "r²SCAN optical spectrum in VASP, 4 runs (98 to 102 atoms): 582 to 796 s each on 16 vCPUs (AMD EPYC)."]}